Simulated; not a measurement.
{"formula": "Gd3Zn11", "space_group": "Immm", "property": "optical response and colour of a metal", "method": {"name": "r²SCAN", "program": "dft", "known_error": "In our tests on 21 metals, its reflectance near 633 nm missed the measured one by 4 percentage points in the median, but by 19 to 28 in copper, TiN and AuAl₂, and in an earlier test by 38 in VN."}, "notes": ["The spectrum is that of independent particles, without local fields or spin–orbit coupling. The free electrons' damping isn't calculated, but taken as 0.1 eV. The transitions between bands are smeared by 0.1 eV, and their lifetimes, which would smooth peaks and dips, are left out.", "A reflectance is a flat surface's at normal incidence, and the colour is that of its mirror reflection in daylight. They and ε are means over polarisations. The film is free-standing and has that mean ε, and the sunlight is AM1.5G. The sphere is far smaller than the wavelength, and a value for a range is a mean over photon energy.", "These are the figures of the magnetic order that is given, and can change much with that order. The plasma energy and colour can be far off if the moments are false. r²SCAN misplaces the f levels of Gd, so the transitions from or to them are unreliable.", "The lowest plasmon is taken as the first energy at which ε₁ rises through zero with an ε₂ under 2, or under 5 if that zero is sharp. The strongest peak of energy loss can lie far higher. Over 8 eV ε₁ often grazes zero, so the plasmon can be many eV wide, and another zero could have counted. Its energy hasn't been tested against measurement.", "The remaining notes are on the crystal's structure and ground state.", "r²SCAN can choose the wrong magnetic order in a metal."], "values": {"unscreened_plasma_energy_of_free_electrons_eV": 3.81, "least_unscreened_plasma_energy_over_polarisations_eV": 3.53, "polarisation_of_plasmon_and_onset": "along a", "lowest_plasmon_eV": 13.23, "interband_onset_eV": null, "reflectance_percent": {"450 nm": 56, "550 nm": 59, "633 nm": 60, "650 nm": 60}, "permittivity_at_633_nm": {"ε1": -5.4, "ε2": 21}, "interband_ε2": {"0.5 eV": 70, "0.75 eV": 57, "1 eV": 40, "1.25 eV": 34, "1.5 eV": 31, "2 eV": 21, "3 eV": 12, "5 eV": 7.5}, "plasmonic_quality_−ε1/ε2_at_633_nm": 0.25, "colour_CIELAB": {"L*": 81, "a*": -1, "b*": 2, "C*": 3}, "sunlight_absorbed_by_an_opaque_piece_percent": 37, "daylight_through_a_10_nm_film_percent": 22, "width_of_hyperbolic_range_eV": 0.0, "absorption_of_a_small_sphere_in_water_um2_per_um3": {"400 to 700 nm": 16, "700 to 1350 nm": 4.5}, "mean_interband_ε2_from_800_to_2500_nm": 45}, "structure": {"cell": {"a": 4.35, "b": 8.845, "c": 12.878}, "sites": [["Gd", "2a", 0, 0, 0], ["Gd", "4i", 0, 0, 0.2945], ["Zn", "2d", 0.5, 0, 0.5], ["Zn", "4h", 0, 0.1843, 0.5], ["Zn", "8l", 0, 0.2829, 0.1376], ["Zn", "8l", 0, 0.359, 0.3416]], "relaxed_in": "r²SCAN", "starting_structure": "a measured one from the Crystallography Open Database"}, "ground_state": {"method": "r²SCAN", "program": "dft", "energy_above_hull_meV_per_atom": 0, "magnetic_order": "ferromagnetic"}, "notes_on_the_results": {"notes": ["The free electrons' plasma energy is 3.81 eV (4.2 along a, 3.5 along b and 3.7 along c). The plasmon is given for light polarised along a, where the crystal conducts best. With the transitions between bands, the lowest plasmon lies at 13.23 eV, where that polarisation's ε₁ rises through zero and ε₂, with the free electrons' part, is 0.56.", "For light polarised along a, the ε₂ of the transitions between bands is already over 1 at 0.3 eV, the lowest energy that is looked at, so no onset is given. A clear window, in which it stays under 1 just above the plasmon, is looked for only where the plasmon lies under 5 eV.", "At 633 nm, depending on the polarisation, it reflects 56% along a, 64% along b and 59% along c, a contrast of 8 points.", "The absorption of a small sphere of it in water has no strong, clear peak between 0.5 and 5 eV, but rises to 72 μm² per μm³ by 5 eV. The sphere's plasmon needs ε₁ near −3.5 and a small ε₂.", "From 1.12 eV to 1.42 eV, ε₁ is negative for one polarisation and positive for another. But to count as hyperbolic it has to be larger in size than ε₂ in both, and no such range is 0.05 eV wide. Within that stretch it comes nearest at 1.25 eV, where ε is −16 + 29i along a, 1.9 + 40i along b and −4.8 + 35i along c."]}, "run_times": {"this_property": ["r²SCAN single point with independent-particle optics (14 atoms, 576 k-points, 109 empty bands, spin-polarised): 77 min on 16 vCPUs (AMD EPYC)."]}}